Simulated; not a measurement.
{"what": "the Al 2p XPS line, atom by atom", "series": ["the Al 2p line in this stack, by the atom's bonds and depth, with typical atoms of the commonest and the most unlike bondings"], "stack": "Al₂O₃ on Ge(001)", "model": "The clean cell has 242 atoms and is 11.4 × 11.4 Å in the plane. It repeats 17 Å of Ge and 13 Å of amorphous Al₂O₃, with no vacuum. The cell is a periodic stack of 17 Å of Ge(001), at its own r²SCAN lattice in the plane, and 13 Å of amorphous Al₂O₃, of about 3.1 g/cm³. The channel's two faces have 25 Ge–O and 4 Ge–H bonds, and 2 Ge–Ge between their own atoms. The film has just enough oxygen to close every shell. The learned potentials NEP89 and PET-MAD melted the film and cooled it over about 140 ps, with restraints that kept the faces' chosen bonds, the layers and a small dipole, and kept it from crystallising. It was chosen from several such quenches for a clean gap and a weak field in the channel, in r²SCAN. r²SCAN made and undid 12 defects in it, to let it settle, and relaxed its atoms and its period. A real interface has many local structures, and this is only one model. ", "method": "XPS binding energies by ΔSCF in VASP 6.6.1, with plane waves to 420 eV and PAW potentials, in the screened hybrid HSE06, the meta-GGA r²SCAN and the GGA PBEsol, each self-consistent. A binding energy is the total energy with one core electron taken from one atom, less the ground state's, with the atoms held. The valence electrons relax about the hole. The hole is spherical and has no spin, and the other core electrons are frozen, so there are no multiplets, spin–orbit splittings, satellites or widths. The structures were relaxed beforehand in our DFT code's HSE06. The runs have the one k-point (¼, ¼, ¼). The electron leaves the cell, and the hole's periodic images are removed by this study's own solution of Komsa and Pasquarello's model, with the layers' calculated optical permittivities. That leaves a lone hole at its nearest interface, with the thick layer on each side going on for ever, and with any layer of under 8.5 Å between them as it is. No layer has free carriers. The PAW files are Al_GW, Ge_d_GW, H and O. VASP's warning from BRMIX comes once, as a charged cell's run starts from neutral atoms' densities, and is harmless there. Where mixing didn't settle, a run went on by direct minimisation, and any error from FEXCP is that first try's.", "known_errors": "Against measurements, this study's HSE06 values (r²SCAN's at metals) were off on average by 0.32 eV (28.4%) in 55 shifts of atoms at interfaces or defects (with the right sign in 50 of the 51 of 0.3 eV or more), 0.33 eV (12.1%) in 16 shifts between layers (with the right sign in 16 of the 16 of 0.3 eV or more) and 0.42 eV (42% of a typical shift of 1 eV) in 38 lines counted from another element's or from a metal's Fermi level. Our marks are 25% with nine right signs in ten for each of the first two groups, and 0.5 eV for the third. By those, the first misses. Without GeO₂'s values, whose miss led us to change Ge's PAW file, the first group was 0.29 eV (26.6%) off, and the first misses. 49 more measured values have no calculated one. A measured peak's assignment to a bonding is itself often inferred, and some were measured on another shell, as Ga's and Ge's 3d. As a test of the frozen core, HSE06's shifts between gas molecules were set against all-electron ΔSCF in PySCF: Al 2p was, on average over 2 shifts, 0.15 eV (12%) off. In r²SCAN, a cell of twice the area moved six shifts in three clean stacks by up to 0.04 eV (4% of a shift of 1 eV), and a 4 × 4 mesh of k-points by up to 0.01. A shift between two layers includes this model's interface dipole. Its error can only be judged from the band offsets, which have the functional's own error too. In our DFT code's HSE06 its barrier for holes from Ge into amorphous Al₂O₃, as a mean over its interfaces, is 0.90 eV (28%) under one laboratory's measurement.", "conventions": "A shift is positive where the binding energy is higher, and counts from a layer's mean line in the clean stack: Al 2p from that of the amorphous Al₂O₃. A mean line is that of the layer's regular inner atoms, with their mean initial state and the mean screening of up to three of them. A shift's initial-state part is that of the core's Kohn–Sham level in the ground state, and its final-state part is the rest, which comes from how the hole is screened. Each binding energy is calculated as a difference from the same line in a gas, and put on an absolute scale by the measured Al 2p at 79.33 eV in Al(C₅H₇O₂)₃ (as given in Schaaf, Lawrence Berkeley Laboratory preprint LBL-4176, 1975, on an old scale that is probably about 0.2 eV low). A shift uses no measured value. The valence edge of Ge is its bulk's, at the layer's middle in the clean stack, in each functional's own bands, and a crystal's includes spin–orbit coupling. Its distance from this cell's last filled level is our DFT code's, with r²SCAN's for PBEsol. A measurement from the Fermi level is higher by that level's height over the edge. An IAO charge is an atom's charge in our DFT code's intrinsic atomic orbitals, in HSE06, without the hole. Atoms keep their numbers in the clean stack. A depth counts from the plane that divides two layers, which an interface's own atoms can lie on either side of. Interface 1 is the upper (001) face of Ge under Al₂O₃. Interface 2 is the lower (001) face of Ge under Al₂O₃.", "mean_lines": [{"line": "Al 2p", "layer": "amorphous Al₂O₃", "inner_atoms": 34, "of_which_a_hole_counts_in_the_mean": 3, "shift_eV": "the zero", "Al 2p binding energy from the valence edge of Ge, eV": {"HSE06": 74.2, "r²SCAN": 74.43, "PBEsol": 74.59}, "standard_deviation_of_their_initial_state_shifts_in_PBEsol_eV": 0.36, "slope_of_the_layer's_initial_state_shifts_along_z_in_PBEsol_eV_per_nm": 0.0, "part of the line that is screening by the other layers, in the continuum model, eV": -0.17}], "atoms_with_a_hole": [{"atom": "Al133", "place": "1.9 Å into the amorphous Al₂O₃ from interface 1", "bonds_angstrom": {"O206": 1.699, "O198": 1.819, "O182": 1.84, "O99": 1.866}, "iao_charge": 1.33, "Al 2p shift, eV": {"HSE06": 0.23, "r²SCAN": 0.19, "PBEsol": 0.16}, "parts_of_PBEsol's_shift_eV": {"initial_state": 0.42, "final_state": -0.26}}, {"atom": "Al120", "place": "4.9 Å into the amorphous Al₂O₃ from interface 1", "bonds_angstrom": {"O203": 1.744, "O134": 1.76, "O126": 1.786, "O170": 1.788}, "iao_charge": 1.39, "Al 2p shift, eV": {"HSE06": -0.02, "r²SCAN": -0.04, "PBEsol": -0.02}, "parts_of_PBEsol's_shift_eV": {"initial_state": 0.0, "final_state": -0.02}}, {"atom": "Al152", "place": "6.0 Å into the amorphous Al₂O₃ from interface 2", "bonds_angstrom": {"O140": 1.805, "O129": 1.819, "O155": 1.821, "O212": 1.832, "O216": 2.184}, "iao_charge": 1.34, "Al 2p shift, eV": {"HSE06": 0.41, "r²SCAN": 0.4, "PBEsol": 0.37}, "parts_of_PBEsol's_shift_eV": {"initial_state": 0.36, "final_state": 0.01}}, {"atom": "Al165", "place": "5.6 Å into the amorphous Al₂O₃ from interface 2", "bonds_angstrom": {"O170": 1.721, "O129": 1.775, "O132": 1.779, "O232": 1.783}, "iao_charge": 1.33, "Al 2p shift, eV": {"HSE06": -0.53, "r²SCAN": -0.53, "PBEsol": -0.51}, "parts_of_PBEsol's_shift_eV": {"initial_state": -0.51, "final_state": 0.0}}, {"atom": "Al201", "place": "3.2 Å into the amorphous Al₂O₃ from interface 2", "bonds_angstrom": {"O127": 1.8, "O135": 1.832, "O129": 1.846, "O215": 1.875, "O190": 1.898}, "iao_charge": 1.33, "Al 2p shift, eV": {"HSE06": -0.19, "r²SCAN": -0.18, "PBEsol": -0.19}, "parts_of_PBEsol's_shift_eV": {"initial_state": -0.1, "final_state": -0.09}}, {"atom": "Al148", "place": "2.0 Å into the amorphous Al₂O₃ from interface 2", "bonds_angstrom": {"O139": 1.767, "O215": 1.785, "O117": 1.823, "O138": 1.843, "O109": 2.095}, "iao_charge": 1.33, "Al 2p shift, eV": {"HSE06": 0.0, "r²SCAN": -0.02, "PBEsol": -0.04}, "parts_of_PBEsol's_shift_eV": {"initial_state": 0.2, "final_state": -0.24}}, {"atom": "Al239", "place": "1.6 Å into the amorphous Al₂O₃ from interface 2", "bonds_angstrom": {"O181": 1.692, "O112": 1.745, "O142": 1.81, "O117": 1.84}, "iao_charge": 1.33, "Al 2p shift, eV": {"HSE06": -0.63, "r²SCAN": -0.66, "PBEsol": -0.61}, "parts_of_PBEsol's_shift_eV": {"initial_state": -0.3, "final_state": -0.31}}], "agreement_of_the_functionals_on_those_shifts": {"margin": 0.1, "all methods": {"on_each_atom's_sign": {"agree": 5, "disagree": 0, "too_close_to_tell": 2}, "on_each_pair's_order": {"agree": 19, "disagree": 0, "too_close_to_tell": 2}}, "r²SCAN against HSE06": {"on_each_atom's_sign": {"agree": 5, "disagree": 0, "too_close_to_tell": 2}, "on_each_pair's_order": {"agree": 19, "disagree": 0, "too_close_to_tell": 2}, "mean_difference": -0.0157, "mean_absolute_difference_as_percent_of_the_mean_size": 6.5, "mean_absolute_difference_in_changes_between_atoms_as_percent_of_their_mean_size": 4.6}, "PBEsol against HSE06": {"on_each_atom's_sign": {"agree": 5, "disagree": 0, "too_close_to_tell": 2}, "on_each_pair's_order": {"agree": 19, "disagree": 0, "too_close_to_tell": 2}, "mean_difference": -0.0157, "mean_absolute_difference_as_percent_of_the_mean_size": 9.5, "mean_absolute_difference_in_changes_between_atoms_as_percent_of_their_mean_size": 8.9}}, "PBEsol's initial-state shifts of all the Al atoms, with no hole": [{"layer": "amorphous Al₂O₃", "bonded_to": "four O", "atoms": 25, "mean_eV": -0.08, "range_eV": [-0.83, 0.79]}, {"layer": "amorphous Al₂O₃", "bonded_to": "five O", "atoms": 27, "mean_eV": 0.06, "range_eV": [-1.05, 1.04]}], "median minutes for one hole on 32 CPUs, with each functional starting from the last one's orbitals": {"PBEsol": 6.0, "r²SCAN": 8.6, "HSE06": 53.2}, "run_times": ["single points of the ground state in VASP, in PBEsol, then r²SCAN, then HSE06 (242 atoms): 6,509 s on 32 vCPUs (Intel Xeon).", "single points with a core hole in VASP, in PBEsol, then r²SCAN, then HSE06, 7 runs (242 atoms): 3,590 to 5,117 s each on 32 vCPUs (AMD EPYC, Intel Xeon)."]}